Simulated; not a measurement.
{"material": "anatase TiO₂ with 1 Al for Ti and 1 Sb for Ti in 8 formula units, in the lowest arrangement found, stress-free", "wanted": "its permittivity, soft modes and gap, as a capacitor's dielectric", "series": ["anatase TiO₂ with 1 Al for Ti in 8 formula units, made neutral, in the lowest arrangement found, stress-free: what makes it neutral changes", "anatase TiO₂ with 1 Al for Ti and 1 M for Ti in 8 formula units, in the lowest arrangement found, stress-free: M changes", "anatase TiO₂ with n times 1 Al for Ti and 1 Sb for Ti, in the lowest arrangement found, stress-free: the share changes", "anatase TiO₂ with 1 M for Ti and 1 Sb for Ti in 8 formula units, in the lowest arrangement found, stress-free: M changes"], "method": "Plane-wave PAW DFT in VASP 6.6.1 (a patched build, r10), at 0 K and without spin, in a neutral periodic cell, Ti₆AlSbO₁₆. It has a cutoff of 600 eV, mostly the GW potentials, a correction for Pulay stress, and 8 k-points, moved a quarter of a step off Γ. The learned potential PET-MAD relaxed all 3 distinct arrangements of the added and missing atoms. It then searched for distortions from 40 shaken starts, and PBEsol relaxed its lowest 3 minima and went on from the lowest. As the cell repeats, its added Al and Sb atoms form endless sheets of sites under 4 Å apart. Each functional relaxed the atoms and the lattice itself, and went on downhill wherever a vibration at Γ was unstable, alone or with a strain, whose stiffness was taken from the learned potential. So only distortions with this cell's period were tried. Force constants are by central differences: along all 69 directions in PBEsol, and along the soft and polar ones (15 in r²SCAN+rVV10 and 16 in the LDA) in the others, with PBEsol's between the rest. Optical permittivities and Born charges are by perturbation theory, which VASP doesn't have for meta-GGAs. So each permittivity that is labelled r²SCAN+rVV10 has that functional's structure and forces, but PBEsol's optical part and Born charges on that structure. For fields of 1 MV/cm, the atoms are relaxed at fixed strain under the field's forces on their zero-field Born charges, with the symmetry that the field leaves. Gaps are on a finer mesh through Γ. A hybrid's is for the r²SCAN+rVV10 structure, as PBEsol's gap there plus the hybrid's change from it on a coarse mesh. The dielectric-dependent hybrid is PBE0 with its share of exact exchange set to 1 over PBEsol's mean optical permittivity there.", "definitions": "Permittivities are relative and at fixed strain, for one domain with classical ions at 0 K, and have no part from moving walls, hopping defects or carriers. a, b and c are the conventional axes of the ideal anatase structure, as this cell deforms them. Where it shears them, values along a, b and c are along the three perpendicular directions that lie nearest to them. A mean is a third of the trace. A numerical range is for every force constant being 0.1 eV/Å² stiffer or softer, and a permittivity is given as over a value where a direction that carries a dipole is too flat to resolve. The permittivity between two fields is the change in electric displacement over the change in field, each applied to the relaxed cell. An axis's soft mode is the lowest transverse vibration that gives at least a tenth of the ions' permittivity along it, or else the one that gives most. Where several give about a tenth, a slight change in the forces can change which that is. A negative frequency is an imaginary one. A polar distortion is one that allows a polarisation which the ions on their ideal sites wouldn't, and may be only a dopant's off-centring. Shifts are from the nearest ideal sites, less the anions' mean shift. Their polarisation has no part from the electrons, and includes that of the atoms that move around a dopant or vacancy, which isn't ferroelectricity. Space groups hold within 0.012 Å, and coordinations are Hoppe's effective ones. A cell's framework is the bonds of the cations on Ti's sites, up to 1.3 times each one's mean length. The cell counts as its phase while it keeps most of the ideal framework's bonds, gains few others, and keeps roughly its shape, so it may be tilted, distorted, or rebuilt around a dopant.", "known_errors": ["Against measurements, where the first method is judged by marks that were set beforehand. In these checks alone, a cell with any polar distortion counts as having a 1/ε of 0, since none of the measured crystals is ferroelectric.", "1/ε of rutile, anatase, SnO₂ and GeO₂ at room temperature, in r²SCAN+rVV10, PBEsol and the LDA: 7 values are off by a mean 27%, 31% and 21%, or with signs −23%, −31% and −19% (mark 20%). That misses.", "1/ε of rutile, titanates and BaZrO₃ under 50 K, in r²SCAN+rVV10, PBEsol and the LDA: 6 values are off by a mean 32%, 49% and 31%, or with signs −27%, −49% and −2.7% (mark 20%). That misses.", "1/ε between undoped oxides or their axes, in r²SCAN+rVV10, PBEsol and the LDA: 20 changes are off by 23%, 24% and 26% of their mean size (mark 50%); the sign is right in 20, 20 and 20 of 20 (mark 80%). That passes. Scored again afterwards, with each polar cell's own permittivity: 20 changes are off by 24%, 26% and 26% of their mean size; the sign is right in 20, 19 and 20 of 20.", "1/ε with doping or alloying, in rutile, perovskites and MgO, where Al in rutile has only a sign, in r²SCAN+rVV10, PBEsol and the LDA: 7 changes are off by 132%, 122% and 136% of their mean size (mark 50%); the sign is right in 8, 5 and 7 of 10 (mark 80%). That misses. Scored again afterwards, with each polar cell's own permittivity: 7 changes are off by 62%, 72% and 63% of their mean size; the sign is right in 8, 6 and 7 of 10.", "SrTiO₃'s permittivity between ±1 MV/cm at room temperature, from a fit that is probably extrapolated, and which of two directions in rutile a field lowers more, in r²SCAN+rVV10, PBEsol and the LDA: 1 value is off by 39%, 54% and 17%, or with signs 39%, 54% and 17% (mark 30%); the sign is right in 1, 1 and 1 of 1 (mark 100%). That misses.", "Undoped oxides' soft modes at room temperature, in r²SCAN+rVV10, PBEsol and the LDA: 11 values are off by a mean 17%, 27% and 15%, or with signs −14%, −27% and −9% (mark 15%). That misses.", "Undoped oxides' lattice constants at room temperature, in r²SCAN+rVV10, PBEsol and the LDA: 12 values are off by a mean 0.2%, 0.3% and 1.2%, or with signs −0.2%, −0.3% and −1.2% (mark 0.5%). That passes.", "Undoped oxides' optical permittivity, which for the first method is PBEsol's on its structure, in r²SCAN+rVV10, PBEsol and the LDA: 7 values are off by a mean 15%, 16% and 15%, or with signs 15%, 16% and 15% (mark 10%). That misses.", "Undoped oxides' gaps, mostly optical ones, in HSE06, the dielectric-dependent hybrid, r²SCAN+rVV10, PBEsol and the LDA: 18 values are off by a mean 8%, 6%, 29%, 42% and 40%, or with signs −2.6%, 3.0%, −29%, −42% and −40% (mark 10%); 11 changes are off by 38%, 20%, 38%, 48% and 43% of their mean size (mark 50%); the sign is right in 10, 11, 10, 9 and 10 of 11 (mark 80%). That passes.", "A ferroelectric cell's permittivity is that of one frozen domain. So a dopant or strain that makes it more polar can lower it here, and yet raise it at room temperature, by bringing the Curie point nearer. No such permittivity has a check against measurements.", "A finer k-mesh moved a soft mode's force constant by up to 0.1 eV/Å² in rutile, anatase and SrTiO₃, which is about 3% of a permittivity of 100, and 30% of one of 1,000. Equivalent axes can differ by as much. Four cases were repeated whole on finer meshes, which moved their gaps by under 1%.", "In the first 63 repeats in Quantum ESPRESSO, with other potentials, PBEsol's 1/ε differed by a median 3%. Soft crystals differed more: KTaO₃'s permittivity was about 330 here and 2,500 there, and BaO's 109 and 75.", "A doped cell is one arrangement, and not an average over them. So the arrangement, and the cell's shape, can decide the sign of a change, and of a trend with the share.", "The learned potential slightly favours polar forms. Of the first 135 cells that were searched again from another seed, two ended lower, by 1 and 4 meV per formula unit. "], "static_permittivity_along_a_b_c": {"r²SCAN+rVV10": [37.4, 37.4, 18.2], "PBEsol": [40.4, 40.4, 18.8], "LDA": [34.8, 34.8, 17.9]}, "mean_static_permittivity": {"r²SCAN+rVV10": 31.0, "PBEsol": 33.2, "LDA": 29.2}, "optical_permittivity_along_a_b_c": {"PBEsol on the r²SCAN+rVV10 structure": [5.98, 5.98, 5.58], "PBEsol": [5.98, 5.98, 5.59], "LDA": [5.99, 5.99, 5.57]}, "along b (the most polarisable axis in PBEsol)": {"static_permittivity's_numerical_range": {"r²SCAN+rVV10": [37.0, 37.9], "PBEsol": [39.8, 41.0], "LDA": [34.5, 35.3]}, "permittivity_between_fields_of_±1_MV_per_cm": {"r²SCAN+rVV10": 37.3, "PBEsol": 40.0, "LDA": 34.6}, "polarisation_gained_in_each_field_uC_per_cm2": {"r²SCAN+rVV10": [3.22, 3.22], "PBEsol": [3.45, 3.45], "LDA": [2.97, 2.97]}, "energy_stored_in_each_field_J_per_cm3": {"r²SCAN+rVV10": [1.6, 1.6], "PBEsol": [1.72, 1.72], "LDA": [1.48, 1.48]}}, "soft_mode_along_a_b_c_per_cm": {"r²SCAN+rVV10": [240, 240, 385], "PBEsol": [235, 235, 364], "LDA": [261, 261, 382]}, "its_share_of_the_ions'_permittivity": {"r²SCAN+rVV10": [0.1, 0.1, 0.66], "PBEsol": [0.12, 0.12, 0.47], "LDA": [0.37, 0.37, 0.41]}, "the_cell's_lowest_and_highest_optical_vibration_per_cm": {"PBEsol": [70, 811]}, "gap_eV": {"r²SCAN+rVV10": 2.52, "PBEsol": 2.15, "LDA": 2.12, "HSE06": 3.73, "dielectric-dependent hybrid": 3.71}, "dielectric-dependent_hybrid's_share_of_exact_exchange": 0.171, "space_group": {"r²SCAN+rVV10": "P-42m", "PBEsol": "P-42m", "LDA": "P-42m"}, "a_b_c_A": {"r²SCAN+rVV10": [3.765, 3.765, 9.614], "PBEsol": [3.763, 3.763, 9.671], "LDA": [3.734, 3.734, 9.592]}, "angles_deg": {"r²SCAN+rVV10": [90.0, 90.0, 90.0], "PBEsol": [90.0, 90.0, 90.0], "LDA": [90.0, 90.0, 90.0]}, "volume_per_formula_unit_A3": {"r²SCAN+rVV10": 34.06, "PBEsol": 34.24, "LDA": 33.43}, "mean_polar_shift_of_Ti_along_a_b_c_A": {"r²SCAN+rVV10": [0.0, 0.0, 0.0], "PBEsol": [0.0, 0.0, 0.0], "LDA": [0.0, 0.0, 0.0]}, "what_explains_them_in_r²SCAN+rVV10": {"by_element": {"Ti": {"mean_bond_A": 1.945, "shortest_bond_A": 1.886, "coordination": 5.9, "largest_shift_A": 0.06, "mean_PBEsol_born_charge_along_a_b_c_e": [6.41, 6.41, 5.22]}, "Al": {"mean_bond_A": 1.903, "shortest_bond_A": 1.889, "coordination": 6.0, "largest_shift_A": 0.0, "mean_PBEsol_born_charge_along_a_b_c_e": [3.27, 3.27, 3.66]}, "Sb": {"mean_bond_A": 1.972, "shortest_bond_A": 1.965, "coordination": 6.0, "largest_shift_A": 0.0, "mean_PBEsol_born_charge_along_a_b_c_e": [4.38, 4.38, 5.81]}, "O": {"largest_shift_A": 0.06, "mean_PBEsol_born_charge_along_a_b_c_e": [-2.88, -2.88, -2.55]}}, "framework's_bonds": {"ideal": 48, "lost": 0, "new": 0}, "valence_edge": {"over_the_mean_potential_at_the_oxygen_cores_eV": 122.38, "elements'_shares": {"O": 0.97}}, "conduction_edge": {"over_the_mean_potential_at_the_oxygen_cores_eV": 124.9, "elements'_shares": {"Ti": 0.98}}}, "changes": {"from": "anatase TiO₂, stress-free", "1000 over the mean static permittivity": {"r²SCAN+rVV10": 11.2, "PBEsol": 10.8, "LDA": 11.8, "methods_agree_on_the_sign": "yes"}, "the permittivity between fields of ±1 MV/cm along the most polarisable axis": {"r²SCAN+rVV10": -20.0, "PBEsol": -22.6, "LDA": -18.5, "methods_agree_on_the_sign": "yes"}, "the gap, in eV": {"r²SCAN+rVV10": -0.03, "PBEsol": 0.01, "LDA": 0.01, "HSE06": 0.04, "dielectric-dependent hybrid": 0.21, "methods_agree_on_the_sign": "no"}}, "r²SCAN+rVV10_structure": {"cell_A": [[3.765, 3.765, 0.0], [3.765, -3.765, 0.0], [0.0, 0.0, -9.614]], "fractional_positions": {"Ti": "0.0000 0.5000 0.5000; 0.5000 0.0000 0.5000; 0.2423 0.2423 0.2511; 0.2423 0.7577 0.7489; 0.7577 0.2423 0.7489; 0.7577 0.7577 0.2511", "Al": "0.0000 0.0000 0.0000", "Sb": "0.5000 0.5000 0.0000", "O": "0.0000 0.5000 0.2940; 0.0000 0.5000 0.7060; 0.0000 0.0000 0.7986; 0.5000 0.0000 0.2940; 0.2448 0.2448 0.0429; 0.2490 0.2490 0.4574; 0.5000 0.0000 0.7060; 0.0000 0.0000 0.2014; 0.2490 0.7510 0.5426; 0.2448 0.7552 0.9571; 0.5000 0.5000 0.7932; 0.7510 0.2490 0.5426; 0.7552 0.7552 0.0429; 0.7510 0.7510 0.4574; 0.7552 0.2448 0.9571; 0.5000 0.5000 0.2068"}}, "run_times": ["a search with the learned potential PET-MAD (24 atoms): 102 s on 16 vCPUs (AMD EPYC).", "PBEsol relaxation in VASP, 4 runs (24 atoms): 113 to 203 s each on 16 vCPUs (AMD EPYC).", "PBEsol forces on displaced atoms in VASP (24 atoms): 981 s on 16 vCPUs (AMD EPYC).", "r²SCAN+rVV10 relaxation in VASP (24 atoms): 961 s on 16 vCPUs (AMD EPYC).", "PBEsol permittivity and Born charges by perturbation theory in VASP, 2 runs (24 atoms): 847 to 906 s each on 16 vCPUs (AMD EPYC).", "r²SCAN+rVV10 forces on displaced atoms in VASP, 2 runs (24 atoms): 614 to 1,551 s each on 16 vCPUs (AMD EPYC, Intel Xeon).", "r²SCAN+rVV10 relaxation under constant forces in VASP (24 atoms): 788 s on 16 vCPUs (AMD EPYC).", "r²SCAN+rVV10 levels on a fine mesh in VASP (24 atoms): 446 s on 16 vCPUs (AMD EPYC).", "PBEsol relaxation under constant forces in VASP (24 atoms): 186 s on 16 vCPUs (AMD EPYC).", "PBEsol levels on a fine mesh in VASP, 2 runs (24 atoms): 204 to 345 s each on 16 vCPUs (AMD EPYC, Intel Xeon).", "LDA relaxation in VASP (24 atoms): 156 s on 16 vCPUs (AMD EPYC).", "LDA forces on displaced atoms in VASP, 2 runs (24 atoms): 108 to 356 s each on 16 vCPUs (AMD EPYC).", "LDA permittivity and Born charges by perturbation theory in VASP (24 atoms): 683 s on 16 vCPUs (AMD EPYC).", "LDA relaxation under constant forces in VASP (24 atoms): 128 s on 16 vCPUs (Intel Xeon).", "LDA levels on a fine mesh in VASP (24 atoms): 247 s on 16 vCPUs (AMD EPYC).", "HSE06 single point in VASP (24 atoms): 819 s on 32 vCPUs (AMD EPYC).", "dielectric-dependent hybrid single point in VASP (24 atoms): 551 s on 32 vCPUs (AMD EPYC)."]}